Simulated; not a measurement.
{"material": "an amorphous solid of 64.0% SiO₂, 36.0% Li₂O by moles", "nominal_atomic_percent": {"Li": 24.0, "O": 54.67, "Si": 21.33}, "how_its_cells_were_made": "The learned potential PET-MAD-S 1.6 cooled 6 melts of about 100 atoms (starting temperature 3400 to 4400 K) at 93 to 120 K/ps, with its pressure corrected to DFT's, to 45% of their starting temperature, and then to 300 K in a few ps. VASP, in r²SCAN+rVV10 without spin, then relaxed each glass's atoms and volume at 0 K. Springs kept the hot anions from pairing. So fast a quench leaves more disorder than a real glass has, and the composition may really crystallise or unmix.", "cells": 6, "density": {"method": "The volume that VASP's r²SCAN+rVV10 gave after the learned potential's quench.", "known_error": "It was 4% from the measured density (root mean square) in 45 oxide glasses and dense films.", "g_per_cm3": 2.33}, "thermal_conductivity": {"method": "Calculated by the harmonic theory of Allen and Feldman, in r²SCAN+rVV10 without spin, by our plane-wave PAW DFT code. That relaxed each cell's atoms again at its volume, to 0.003 eV/Å, and found its force constants by perturbation theory, at 500 eV and Γ. They were interpolated to 4×4×4 wavevectors, with the long-ranged forces of the Born charges. A mode's diffusivity sums its couplings to the others by the heat flux, and we gave that sum's delta function a Gaussian's standard deviation of 1.4 meV, which is four spacings of the lower half of the modes. The modes have Bose–Einstein statistics, and the structure is frozen at every temperature. Anharmonicity, the long free paths of sound waves, any electrons' heat and a film's interfaces are left out.", "known_error": "It usually reads low, and it failed its check on films. For about 55 bulk oxide glasses at room temperature, it gave a median 0.8 of the measured value, and 0.65 to 1.1 for eight in ten. About a quarter of those were measured as diffusivities, which we multiplied by our own heat capacities. For 19 oxide and nitride films the median was 0.8 too, but that range was 0.5 to 1.6, and it predicted the changes between one laboratory's films no better than assuming none. In–Zn and In–Ga–Zn oxides read 0.45 to 0.75, and no oxide of Hf or Zr could be checked. Other temperatures are nearly unchecked, and the cold values can be much lower still, as Si₃N₄'s was at 100 K.", "numerical_tests": "In tests on three to fourteen oxide cells each, other k-points, a higher cutoff or HSE06 moved the value at 300 K by under 2%. Twice the atoms moved Al₂O₃'s by 2%, and SiO₂'s by −1 ± 8%. VASP's force constants, with our own sum, agreed within 3% in two cells.", "cautions": ["Some of these results are doubtful; see the notes after them."], "at_300_k_w_per_m_k": 1.03, "its_standard_error_over_the_cells": 0.01, "by_cell_at_300_k_w_per_m_k": {"1": 1.0, "2": 1.05, "3": 0.984, "4": 1.07, "5": 1.02, "6": 1.04}, "thermal_diffusivity_at_300_k_mm2_per_s": 0.45, "by_temperature_w_per_m_k": {"100 K": 0.468, "150 K": 0.683, "200 K": 0.837, "250 K": 0.947, "300 K": 1.03, "400 K": 1.13, "500 K": 1.2, "600 K": 1.24}, "notes_on_the_results": {"cautions": ["In cell 5, some interpolated modes away from Γ are imaginary, and are left out."]}}, "minimum_thermal_conductivity": {"method": "Cahill and Pohl's formula, for comparison, with the speeds of sound from Voigt's averages of VASP's r²SCAN+rVV10 elastic constants. For those a learned potential proposed how the ions follow a strain.", "known_error": "For about 75 oxides and nitrides, the value at 300 K was a median 1.0 times the measured one, and 0.7 to 1.6 for eight in ten. Such cells' Young's moduli average about a fifth under the measured ones, so the speeds are probably a tenth low.", "longitudinal_and_transverse_speeds_km_per_s": [5.95, 3.52], "at_300_k_w_per_m_k": 1.2, "at_high_temperature_w_per_m_k": 1.4}, "thermodynamics": {"method": "Our harmonic sums over the same r²SCAN+rVV10 modes of our DFT code, at constant volume.", "known_error": "They weren't checked against measurements. They leave out anharmonicity, expansion, the glass transition and the configurational entropy.", "heat_capacity_j_per_g_k": {"100 K": 0.334, "150 K": 0.548, "200 K": 0.725, "250 K": 0.867, "300 K": 0.98, "400 K": 1.14, "500 K": 1.25, "600 K": 1.32}, "vibrational_entropy_at_300_k_j_per_k_and_mole_of_atoms": 14.8, "zero_point_energy_mev_per_atom": 92.6}, "vibrations": {"method": "Our sums over the same harmonic r²SCAN+rVV10 modes and Allen–Feldman diffusivities of our DFT code, with the cells pooled. A participation ratio is 1 where all atoms share a mode's energy equally.", "known_error": "They weren't checked against measurements. In four cells of various glasses, VASP's wavenumbers agreed within about 5 cm⁻¹ (root mean square). So small a cell describes the lowest band poorly, and overstates a localised mode's participation ratio.", "columns": ["per cent of the modes", "their mean diffusivity in mm²/s", "per cent of the conductivity at 300 K", "their mean participation ratio at Γ", "per cent of the infrared intensity at Γ, by the Born charges of every cell"], "by_wavenumber_per_cm": {"0 to 100": [4.8, 0.895, 14.6, 0.46, 0.3], "100 to 200": [12.7, 0.599, 25.1, 0.46, 2.0], "200 to 300": [13.8, 0.489, 20.7, 0.42, 4.2], "300 to 400": [14.6, 0.414, 16.6, 0.43, 6.9], "400 to 500": [14.5, 0.353, 12.2, 0.45, 15.6], "500 to 600": [9.5, 0.304, 5.8, 0.35, 8.5], "600 to 700": [5.5, 0.204, 1.9, 0.27, 3.7], "700 to 800": [5.3, 0.177, 1.2, 0.23, 4.8], "800 to 900": [2.0, 0.07, 0.1, 0.1, 4.8], "900 to 1000": [5.8, 0.131, 0.6, 0.15, 20.2], "1000 to 1100": [7.7, 0.207, 0.9, 0.19, 20.6], "1100 to 1200": [3.7, 0.259, 0.4, 0.13, 7.8], "1200 to 1300": [0.2, 0.094, 0.0, 0.02, 0.5]}}, "dielectric_response": {"method": "Perturbation theory in r²SCAN+rVV10 by our DFT code, on a shifted 2×2×2 mesh, with the ions' part from the harmonic modes at Γ. One soft mode can dominate that part in a cell, so these are medians over every cell.", "known_error": "These weren't themselves checked against measurements. In 356 oxide cells both constants were a median 2% above those of a method in VASP, whose static constant erred by about 25% against measured oxides. That one was 1.6 to 1.8 times too high for five of nine films with much La or Zr, and only 0.4 to 0.6 of the four highest measured constants, those of Nb₂O₅, SrTa₂O₆, LaLuO₃ and a bismuth borate.", "electronic_dielectric_constant": 2.39, "static_dielectric_constant": 6.38, "mean_born_charges_e": {"Li": 1.04, "O": -1.64, "Si": 3.03}}, "run_times": ["r²SCAN+rVV10 relaxation, perturbation theory with a field and Allen–Feldman sums in our DFT code, 6 runs (99 to 102 atoms): 340 to 502 s each on 16 vCPUs (AMD EPYC)."]}